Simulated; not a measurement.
{"formula": "CoSbS", "space_group": "Pbca", "property": "infrared spectrum", "method": {"name": "r²SCAN, from the harmonic vibrations at Γ and the Born charges", "program": "dft", "known_error": "In our tests of r²SCAN on 200 measured infrared and Raman lines of 41 crystals, half of the frequencies were within 1.6% and nine in ten within 7%, soft ones worst, but no intensity was compared with a measurement."}, "notes": ["By symmetry, the optical modes are 9Ag + 9B1g + 9B2g + 9B3g, seen in Raman spectra alone; 8B1u + 8B2u + 8B3u, seen in infrared spectra alone; and 9Au, seen in neither.", "Only a few kinds of bond are examined in naming a mode's motion, so it may also stretch others.", "The lines are at their harmonic, transverse frequencies. Stability away from Γ wasn't calculated. Intensities are areas, averaged over directions and for a mole of the formula as it's written. A relative one has the largest as 100, and is null where symmetry forbids the line. Brackets give the direction of the field that is absorbed. Only the main shares of the kinetic energy are given.", "The values leave out spin–orbit coupling."], "caution": "The crystal's structure or ground state is in some doubt; see the notes after the results.", "structure": {"cell": {"a": 5.845, "b": 5.924, "c": 11.669}, "sites": [["Co", "8c", 0.0152, 0.1801, 0.1401], ["Sb", "8c", 0.1297, 0.1916, 0.9305], ["S", "8c", 0.1254, 0.5563, 0.1859]], "relaxed_in": "r²SCAN", "starting_structure": "a calculated one from the Materials Project"}, "values": {"infrared_active_lines": 24, "strongest_line_cm-1": 214, "its_intensity_km_per_mol": 165, "total_intensity_km_per_mol": 845, "highest_polar_longitudinal_frequency_cm-1": 356, "lines": [{"frequency_cm-1": 79, "symmetry": "B1u (∥ c)", "relative_intensity": 0, "raman_active": false, "kinetic_energy": "Sb 75%, Co 20%"}, {"frequency_cm-1": 82, "symmetry": "Au", "relative_intensity": null, "raman_active": false, "kinetic_energy": "Sb 76%, Co 18%"}, {"frequency_cm-1": 84, "symmetry": "Ag", "relative_intensity": null, "raman_active": true, "kinetic_energy": "Sb 60%, Co 24%, S 16%"}, {"frequency_cm-1": 96, "symmetry": "B1g", "relative_intensity": null, "raman_active": true, "kinetic_energy": "Sb 58%, Co 25%, S 17%"}, {"frequency_cm-1": 108, "symmetry": "B3g", "relative_intensity": null, "raman_active": true, "kinetic_energy": "Sb 82%"}, {"frequency_cm-1": 118, "symmetry": "B2g", "relative_intensity": null, "raman_active": true, "kinetic_energy": "Sb 79%"}, {"frequency_cm-1": 121, "symmetry": "Ag", "relative_intensity": null, "raman_active": true, "kinetic_energy": "Sb 70%, Co 20%"}, {"frequency_cm-1": 123, "symmetry": "B3u (∥ a)", "relative_intensity": 0, "raman_active": false, "kinetic_energy": "Sb 83%"}, {"frequency_cm-1": 134, "symmetry": "B3g", "relative_intensity": null, "raman_active": true, "kinetic_energy": "Sb 89%"}, {"frequency_cm-1": 135, "symmetry": "B1g", "relative_intensity": null, "raman_active": true, "kinetic_energy": "Sb 78%, Co 16%"}, {"frequency_cm-1": 137, "symmetry": "B2u (∥ b)", "relative_intensity": 0, "raman_active": false, "kinetic_energy": "Sb 78%, Co 21%"}, {"frequency_cm-1": 139, "symmetry": "Au", "relative_intensity": null, "raman_active": false, "kinetic_energy": "Sb 90%"}, {"frequency_cm-1": 143, "symmetry": "B2g", "relative_intensity": null, "raman_active": true, "kinetic_energy": "Sb 83%"}, {"frequency_cm-1": 143, "symmetry": "Au", "relative_intensity": null, "raman_active": false, "kinetic_energy": "Sb 80%, Co 18%"}, {"frequency_cm-1": 152, "symmetry": "B3u (∥ a)", "relative_intensity": 6, "raman_active": false, "kinetic_energy": "Sb 82%, Co 16%"}, {"frequency_cm-1": 158, "symmetry": "B2g", "relative_intensity": null, "raman_active": true, "kinetic_energy": "Sb 70%, Co 19%"}, {"frequency_cm-1": 158, "symmetry": "B3g", "relative_intensity": null, "raman_active": true, "kinetic_energy": "Sb 89%"}, {"frequency_cm-1": 160, "symmetry": "Ag", "relative_intensity": null, "raman_active": true, "kinetic_energy": "Sb 91%"}, {"frequency_cm-1": 163, "symmetry": "B2u (∥ b)", "relative_intensity": 7, "raman_active": false, "kinetic_energy": "Sb 90%"}, {"frequency_cm-1": 168, "symmetry": "B1u (∥ c)", "relative_intensity": 7, "raman_active": false, "kinetic_energy": "Sb 95%"}, {"frequency_cm-1": 169, "symmetry": "B1g", "relative_intensity": null, "raman_active": true, "kinetic_energy": "Sb 70%, Co 18%"}, {"frequency_cm-1": 188, "symmetry": "B3g", "relative_intensity": null, "raman_active": true, "kinetic_energy": "Co 62%, S 35%"}, {"frequency_cm-1": 195, "symmetry": "Ag", "relative_intensity": null, "raman_active": true, "kinetic_energy": "Sb 56%, Co 23%, S 21%"}, {"frequency_cm-1": 199, "symmetry": "B2u (∥ b)", "relative_intensity": 71, "raman_active": false, "kinetic_energy": "Sb 40%, S 36%, Co 24%"}, {"frequency_cm-1": 203, "symmetry": "B1g", "relative_intensity": null, "raman_active": true, "kinetic_energy": "Sb 45%, Co 38%, S 16%"}, {"frequency_cm-1": 207, "symmetry": "B3u (∥ a)", "relative_intensity": 8, "raman_active": false, "kinetic_energy": "Co 64%, S 23%"}, {"frequency_cm-1": 214, "symmetry": "B3u (∥ a)", "relative_intensity": 100, "raman_active": false, "kinetic_energy": "Co 43%, Sb 33%, S 24%"}, {"frequency_cm-1": 220, "symmetry": "B1g", "relative_intensity": null, "raman_active": true, "kinetic_energy": "Co 72%, Sb 22%"}, {"frequency_cm-1": 221, "symmetry": "Ag", "relative_intensity": null, "raman_active": true, "kinetic_energy": "Co 67%, S 23%"}, {"frequency_cm-1": 221, "symmetry": "B2g", "relative_intensity": null, "raman_active": true, "kinetic_energy": "Co 70%, S 17%"}, {"frequency_cm-1": 223, "symmetry": "B1u (∥ c)", "relative_intensity": 43, "raman_active": false, "kinetic_energy": "Co 66%, Sb 27%"}, {"frequency_cm-1": 224, "symmetry": "B2u (∥ b)", "relative_intensity": 15, "raman_active": false, "kinetic_energy": "Co 77%, S 18%"}, {"frequency_cm-1": 225, "symmetry": "Au", "relative_intensity": null, "raman_active": false, "kinetic_energy": "Co 76%, S 21%"}, {"frequency_cm-1": 228, "symmetry": "B3g", "relative_intensity": null, "raman_active": true, "kinetic_energy": "Co 58%, S 21%, Sb 21%"}, {"frequency_cm-1": 235, "symmetry": "B2g", "relative_intensity": null, "raman_active": true, "kinetic_energy": "Co 86%"}, {"frequency_cm-1": 237, "symmetry": "Au", "relative_intensity": null, "raman_active": false, "kinetic_energy": "Co 80%, Sb 19%"}, {"frequency_cm-1": 239, "symmetry": "B1u (∥ c)", "relative_intensity": 26, "raman_active": false, "kinetic_energy": "S 39%, Co 32%, Sb 29%"}, {"frequency_cm-1": 242, "symmetry": "Ag", "relative_intensity": null, "raman_active": true, "kinetic_energy": "Co 78%, S 17%", "motion": "stretches Co–S"}, {"frequency_cm-1": 250, "symmetry": "B3g", "relative_intensity": null, "raman_active": true, "kinetic_energy": "Co 76%"}, {"frequency_cm-1": 252, "symmetry": "B1u (∥ c)", "relative_intensity": 10, "raman_active": false, "kinetic_energy": "Co 79%"}, {"frequency_cm-1": 256, "symmetry": "Au", "relative_intensity": null, "raman_active": false, "kinetic_energy": "Co 56%, Sb 24%, S 20%"}, {"frequency_cm-1": 257, "symmetry": "B2g", "relative_intensity": null, "raman_active": true, "kinetic_energy": "Co 47%, Sb 33%, S 20%"}, {"frequency_cm-1": 258, "symmetry": "B3u (∥ a)", "relative_intensity": 5, "raman_active": false, "kinetic_energy": "Co 74%, Sb 24%"}, {"frequency_cm-1": 259, "symmetry": "B2u (∥ b)", "relative_intensity": 0, "raman_active": false, "kinetic_energy": "Co 65%, S 18%, Sb 18%", "motion": "stretches Co–S"}, {"frequency_cm-1": 260, "symmetry": "B1g", "relative_intensity": null, "raman_active": true, "kinetic_energy": "Co 71%, Sb 18%"}, {"frequency_cm-1": 281, "symmetry": "Au", "relative_intensity": null, "raman_active": false, "kinetic_energy": "S 76%, Co 23%", "motion": "stretches Co–S"}, {"frequency_cm-1": 282, "symmetry": "B1u (∥ c)", "relative_intensity": 32, "raman_active": false, "kinetic_energy": "S 50%, Co 45%", "motion": "stretches Co–S"}, {"frequency_cm-1": 284, "symmetry": "B2u (∥ b)", "relative_intensity": 29, "raman_active": false, "kinetic_energy": "S 58%, Co 36%", "motion": "stretches Co–S"}, {"frequency_cm-1": 284, "symmetry": "B3g", "relative_intensity": null, "raman_active": true, "kinetic_energy": "S 62%, Co 35%", "motion": "stretches Co–S"}, {"frequency_cm-1": 287, "symmetry": "B1g", "relative_intensity": null, "raman_active": true, "kinetic_energy": "S 79%, Co 20%", "motion": "stretches Co–S"}, {"frequency_cm-1": 287, "symmetry": "Ag", "relative_intensity": null, "raman_active": true, "kinetic_energy": "S 64%, Co 34%", "motion": "stretches Co–S"}, {"frequency_cm-1": 288, "symmetry": "B2g", "relative_intensity": null, "raman_active": true, "kinetic_energy": "S 67%, Co 30%", "motion": "stretches Co–S"}, {"frequency_cm-1": 291, "symmetry": "B3u (∥ a)", "relative_intensity": 2, "raman_active": false, "kinetic_energy": "S 78%, Co 20%", "motion": "stretches Co–S"}, {"frequency_cm-1": 307, "symmetry": "Au", "relative_intensity": null, "raman_active": false, "kinetic_energy": "S 81%, Co 18%", "motion": "stretches Co–S"}, {"frequency_cm-1": 307, "symmetry": "Ag", "relative_intensity": null, "raman_active": true, "kinetic_energy": "S 55%, Co 43%", "motion": "stretches Co–S"}, {"frequency_cm-1": 310, "symmetry": "B2g", "relative_intensity": null, "raman_active": true, "kinetic_energy": "S 80%, Co 19%", "motion": "stretches Co–S"}, {"frequency_cm-1": 311, "symmetry": "B2u (∥ b)", "relative_intensity": 19, "raman_active": false, "kinetic_energy": "S 61%, Co 38%", "motion": "stretches Co–S"}, {"frequency_cm-1": 325, "symmetry": "B1u (∥ c)", "relative_intensity": 57, "raman_active": false, "kinetic_energy": "S 77%, Co 22%", "motion": "stretches Co–S"}, {"frequency_cm-1": 326, "symmetry": "B3u (∥ a)", "relative_intensity": 59, "raman_active": false, "kinetic_energy": "S 62%, Co 37%", "motion": "stretches Co–S"}, {"frequency_cm-1": 328, "symmetry": "B1g", "relative_intensity": null, "raman_active": true, "kinetic_energy": "S 65%, Co 35%", "motion": "stretches Co–S"}, {"frequency_cm-1": 333, "symmetry": "B3g", "relative_intensity": null, "raman_active": true, "kinetic_energy": "S 68%, Co 32%", "motion": "stretches Co–S"}, {"frequency_cm-1": 333, "symmetry": "Ag", "relative_intensity": null, "raman_active": true, "kinetic_energy": "S 88%"}, {"frequency_cm-1": 335, "symmetry": "B2u (∥ b)", "relative_intensity": 5, "raman_active": false, "kinetic_energy": "S 87%"}, {"frequency_cm-1": 352, "symmetry": "B3u (∥ a)", "relative_intensity": 2, "raman_active": false, "kinetic_energy": "S 90%"}, {"frequency_cm-1": 355, "symmetry": "B1u (∥ c)", "relative_intensity": 7, "raman_active": false, "kinetic_energy": "S 91%"}, {"frequency_cm-1": 356, "symmetry": "B3g", "relative_intensity": null, "raman_active": true, "kinetic_energy": "S 89%"}, {"frequency_cm-1": 357, "symmetry": "B1g", "relative_intensity": null, "raman_active": true, "kinetic_energy": "S 88%"}, {"frequency_cm-1": 360, "symmetry": "Au", "relative_intensity": null, "raman_active": false, "kinetic_energy": "S 92%"}, {"frequency_cm-1": 362, "symmetry": "B2g", "relative_intensity": null, "raman_active": true, "kinetic_energy": "S 90%"}]}, "ground_state": {"method": "r²SCAN", "program": "dft", "energy_above_hull_meV_per_atom": 50, "magnetic_order": "none"}, "notes_on_the_results": {"notes": ["The Born charges, as means over directions and each element's atoms, are −3.38 for Co, 3.08 for Sb and 0.30 for S. A line's dipole needn't follow from the mean Born charges, since their principal values run from −3.88 to −2.67 for Co and from −0.04 to 0.78 for S.", "The remaining notes are on the crystal's structure and ground state.", "The crystal lies 50 meV per atom above another structure of this formula, a measured one (COD 9004094) in space group Pbca too but with its atoms arranged differently.", "In r²SCAN, a gap as narrow as this crystal's is often half the real one, or less."]}, "run_times": {"this_property": ["r²SCAN DFPT Γ-point phonons, permittivity and Born charges with their ground state (24 atoms, 100 k-points, further k-points of its own for the field's response): 8.1 min on 16 vCPUs (Intel Xeon)."]}}